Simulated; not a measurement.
{"formula": "LiMgBrCl2", "space_group": "P2_1/m", "property": "effective masses", "method": {"name": "r²SCAN+rVV10 without spin–orbit coupling or phonons, as the bare bands' conductivity masses, averaged over each edge's carriers at 300 K", "program": "The DFT code and BoltzTraP2 26.3.1", "known_error": "In our tests against HSE06 with spin–orbit coupling, r²SCAN's mean masses were 8% off for the electrons of 12 semiconductors and 13% off for the holes of nine, which were mostly too light."}, "notes": ["A carrier's mass is the harmonic mean over directions.", "The distance to the next band is the least at one k-point, among the states within 0.1 eV of the edge.", "Coordinates of k are in the reciprocal axes of the conventional cell.", "The remaining notes are on the crystal's structure and ground state.", "The gap of a halide in r²SCAN+rVV10 is typically 25 to 35% too narrow, by our tests."], "caution": "Some of these results are doubtful; see the notes after them.", "values": {"electron_mass_mₑ": 0.39, "electron_masses_by_direction_mₑ": {"along b": 0.32, "at 6° from c": 0.42, "at 6° from the normal to the bc plane": 0.45}, "electron_density_of_states_mass_mₑ": 0.39, "effective_density_of_conduction_states_at_300_K_per_cm3": 6e+18, "conduction_bottom_at": "Γ", "distance_to_the_next_conduction_band_eV": 0.82, "hole_mass_mₑ": 2.7, "hole_masses_by_direction_mₑ": {"along a": 1.6, "along b": 2.5, "normal to the ab plane": 15}, "hole_density_of_states_mass_mₑ": 6.2, "effective_density_of_valence_states_at_300_K_per_cm3": 3.8e+20, "valence_top_at": "Γ", "distance_to_the_next_valence_band_eV": 0.0}, "structure": {"cell": {"a": 6.405, "b": 3.763, "c": 9.332, "beta": 104.3}, "sites": [["Li", "2e", 0.1912, 0.25, 0.4585], ["Mg", "2e", 0.3589, 0.25, 0.8373], ["Br", "2e", 0.5202, 0.25, 0.3316], ["Cl", "2e", 0.0014, 0.25, 0.6655], ["Cl", "2e", 0.7289, 0.25, 0.0104]], "relaxed_in": "r²SCAN+rVV10", "starting_structure": "a calculated one from the Alexandria database"}, "ground_state": {"method": "r²SCAN+rVV10", "program": "dft", "energy_above_hull_meV_per_atom": 20, "magnetic_order": "none"}, "notes_on_the_results": {"notes": ["With spin–orbit coupling the valence top is at the zone-boundary point k = (0, 0, 0.5), so the holes' masses may differ from these.", "The remaining notes are on the crystal's structure and ground state.", "The crystal's relaxation moved far from the starting structure."]}, "run_times": {"this_property": ["r²SCAN+rVV10 single point with band energies, 5 runs (10 atoms, 48 k-points): from 4 s to 14 s (both of those: bands at 320 k-points) on 16 vCPUs, summing to 42 s.", "r²SCAN+rVV10 single point with band energies (10 atoms, 48 k-points, bands at 1 k-point): 7 s on 4 vCPUs (Intel Xeon).", "BoltzTraP2, band interpolation and Boltzmann transport (10 atoms, 6 bands, 599 irreducible k-points): 6 s on 4 vCPUs (AMD EPYC).", "Together these used 12 vCPU-minutes."]}}